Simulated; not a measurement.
{"formula": "Li3Ce2YSe6", "space_group": "C2/m", "property": "magnetic ground state among collinear orders", "method": {"name": "r²SCAN", "program": "dft", "known_error": "On compounds of Ce, Yb and the actinides in our tests, it told rightly whether a magnet has a net moment or is an antiferromagnet in 29 of 41, and gave moments to 30 of 43 that have no magnetic order. Its competing phases and elements may have used any of our builds. Put on one zero, their energies agreed within 0.13 meV per atom in nine of ten, but about one magnetic run in fifty ended in another state."}, "notes": ["The moments are spins alone, and a site's is that within a sphere whose radius is about 0.4 of its atom's shortest bond.", "r²SCAN leaves the 4f electron of trivalent Ce at the Fermi level, which can make an insulator a metal. A partly filled 4f shell has several states in r²SCAN, and a calculation can end in one that is up to 0.1 eV per atom above the lowest.", "The moment on Ce is the spin alone, without the orbital moment, which opposes the spin and is usually larger."], "caution": "Some of these results are doubtful; see the notes after them.", "structure": {"cell": {"a": 7.255, "b": 12.583, "c": 6.935, "beta": 110.24}, "sites": [["Li", "2a", 0, 0, 0], ["Li", "4g", 0, 0.3416, 0], ["Ce", "4h", 0, 0.1674, 0.5], ["Y", "2d", 0, 0.5, 0.5], ["Se", "4i", 0.2598, 0, 0.7539], ["Se", "8j", 0.2466, 0.3384, 0.7563]], "relaxed_in": "r²SCAN", "starting_structure": "a calculated one from the Alexandria database"}, "values": {"magnetic_order": "antiferromagnetic", "kind_of_order_is_decided_in_this_method": false, "net_moment_μB_per_formula_unit": 0.0, "site_moments_μB": {"Ce": [1.01, -1.01]}, "list_of_orders": [{"order": "the ground state's order (spins opposed in all of the Ce–Ce pairs at 4.18 Å, all at 4.21 Å and half at 6.94 Å)", "energy_meV_per_magnetic_atom": -0.4}, {"order": "spins opposed in half of the Ce–Ce pairs at 4.18 Å, all at 4.21 Å and 1/4 at 6.94 Å", "energy_meV_per_magnetic_atom": -0.1}, {"order": "spins opposed in none of the Ce–Ce pairs at 4.18 Å, all at 4.21 Å and none at 6.94 Å", "energy_meV_per_magnetic_atom": -0.1}, {"order": "spins opposed in half of the Ce–Ce pairs at 4.18 Å, none at 4.21 Å and 1/4 at 6.94 Å", "energy_meV_per_magnetic_atom": 0.0}, {"order": "parallel spins", "energy_meV_per_magnetic_atom": 0}]}, "ground_state": {"method": "r²SCAN", "program": "dft", "energy_above_hull_meV_per_atom": 0}, "notes_on_the_results": {"notes": ["By their coarse meshes of k-points, the list's energies can be several meV off.", "The lowest orders that were compared lie within 1 meV per magnetic atom of each other, so in this method the crystal would order only below about 10 K, if at all, unless other pairs of spins couple more strongly.", "The magnetic order is undecided, since the lowest states are too close to rank with confidence. One of them has a net moment of 2.0 μB per formula unit, and the values are for another. Spins are opposed in all of the Ce–Ce pairs at 4.18 Å and in all at 4.21 Å. The spins form alternating (010) layers, 2.1 to 4.2 Å apart.", "This is the lowest state found from 13 collinear starts. The list's distances and energies, per Ce, are from rougher runs with fewer k-points, on the structure relaxed from parallel spins. With the full k-points, and relaxed only where that promised a gain, this state lies 0.4 meV per Ce below parallel spins. Relaxing this order promised next to no gain, so its structure is the one to which the parallel start relaxed. The gap depends on the order: in r²SCAN and on the same k-points, another state, with a net moment of 2.0 μB per formula unit, has a gap that is 0.11 eV narrower. The list leaves out further states, from 0.0 up.", "Beside the open 4f shell of trivalent Ce, the gap in r²SCAN usually opens at the 4f levels, and one of this size was typically a third of HSE06's in our tests."]}}